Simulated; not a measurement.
{"formula": "La2Pt2Cu", "space_group": "C2/m", "property": "Bader charges", "method": {"name": "r²SCAN, with Bader's analysis of the density", "program": "our DFT code", "known_error": "In our tests on over 100 crystals, our DFT code's and VASP's mean charges of an element differed by 0.01 e in the median, and by about 0.3 e at most, in perchlorates, where our DFT code's match a calculation with all the electrons."}, "notes": ["Sites are numbered by element in the order of the structure's list, and are given only where an element's atoms differ by 0.05 e or more.", "A Bader charge is not an oxidation state: in a salt it's usually smaller, and in an alloy it also counts how the atoms share the space.", "Our own script averages the atoms' charges, and gives any maximum of the density on a bond between two like atoms of a non-metal or metalloid to those atoms.", "Electrons between the atoms, as in an electride, count as an atom's unless the density has a maximum there.", "The values leave out spin–orbit coupling."], "structure": {"cell": {"a": 11.114, "b": 4.265, "c": 11.093, "beta": 118.05}, "sites": [["La", "4i", 0.0892, 0, 0.3997], ["La", "4i", 0.3098, 0, 0.8574], ["Pt", "4i", 0.0565, 0, 0.9143], ["Pt", "4i", 0.3528, 0, 0.3847], ["Cu", "4i", 0.41, 0, 0.1847]], "relaxed_in": "r²SCAN", "starting_structure": "a calculated one from the Alexandria database"}, "values": {"mean_charges_e": {"La": 1.55, "Pt": -1.42, "Cu": -0.26}, "charges_of_unlike_sites_e": {"La1": 1.48, "La2": 1.62, "Pt1": -1.26, "Pt2": -1.57}, "mean_basin_volumes_Å3": {"La": 21.9, "Pt": 27.8, "Cu": 16.5}}, "ground_state": {"method": "r²SCAN", "program": "our DFT code", "energy_above_hull_meV_per_atom": 64, "magnetic_order": "none"}, "run_times": {"this_property": ["Our DFT code, r²SCAN single point with Bader charges (10 atoms, 450 k-points): 14 s on 16 vCPUs (AMD EPYC)."]}}